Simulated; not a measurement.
{"formula": "C28H24N8O10Zn", "space_group": "P-1", "property": "effective masses", "method": {"name": "r²SCAN+rVV10 without spin–orbit coupling or phonons, as the bare bands' conductivity masses, averaged over each edge's carriers at 300 K", "program": "The DFT code and BoltzTraP2 26.3.1"}, "notes": ["A carrier's mass is the harmonic mean over directions.", "The distance to the next band is the least at one k-point, among the states within 0.1 eV of the edge.", "A density-of-states mass gives the effective density of states at 300 K, and can lie under the conductivity mass where a band isn't parabolic.", "Values are capped at 50 mₑ. A heavier mass is only rough, and the interpolation's noise can make it far too light.", "Coordinates of k are in the reciprocal axes of the conventional cell.", "The remaining notes are on the crystal's structure and ground state.", "In a crystal of molecules, the gap in r²SCAN+rVV10 was typically 35 to 45% narrower than by G₀W₀ in our tests."], "structure": {"cell": {"a": 8.053, "b": 9.716, "c": 10.215, "alpha": 63.43, "beta": 65.44, "gamma": 83.8}, "sites": [["Zn", "1a", 0, 0, 0], ["C", "2i", 0.0244, 0.3099, 0.4852], ["C", "2i", 0.0381, 0.5476, 0.5225], ["C", "2i", 0.056, 0.7771, 0.5528], ["C", "2i", 0.1004, 0.6468, 0.0173], ["C", "2i", 0.1755, 0.4972, 0.5777], ["C", "2i", 0.1999, 0.7296, 0.6015], ["C", "2i", 0.222, 0.5501, 0.0663], ["C", "2i", 0.2245, 0.7557, 0.102], ["C", "2i", 0.2319, 0.0855, 0.1595], ["C", "2i", 0.2568, 0.5813, 0.6198], ["C", "2i", 0.2601, 0.8728, 0.1386], ["C", "2i", 0.2749, 0.8497, 0.6236], ["C", "2i", 0.3677, 0.0153, 0.2074], ["C", "2i", 0.3927, 0.4953, 0.6877], ["O", "2i", 0.1995, 0.9694, 0.6092], ["O", "2i", 0.2424, 0.0883, 0.7831], ["O", "2i", 0.3945, 0.3538, 0.7256], ["O", "2i", 0.4202, 0.8285, 0.6539], ["O", "2i", 0.4996, 0.5655, 0.7063], ["N", "2i", 0.1027, 0.7747, 0.04], ["N", "2i", 0.1659, -0.0038, 0.1165], ["N", "2i", 0.3003, 0.6211, 0.1194], ["N", "2i", 0.3839, 0.8808, 0.1924], ["H", "2i", 0.0141, 0.6327, 0.9661], ["H", "2i", 0.0081, 0.888, 0.5423], ["H", "2i", 0.1344, 0.2633, 0.5219], ["H", "2i", 0.1756, 0.1917, 0.1574], ["H", "2i", 0.2245, 0.3865, 0.5894], ["H", "2i", 0.2417, 0.0627, 0.7001], ["H", "2i", 0.2615, 0.4406, 0.0666], ["H", "2i", 0.2824, 0.1967, 0.7402], ["H", "2i", 0.384, 0.569, 0.1785], ["H", "2i", 0.4521, 0.0481, 0.2496], ["H", "2i", 0.4699, 0.7971, 0.2206], ["H", "2i", 0.461, 0.7179, 0.6732]], "relaxed_in": "r²SCAN+rVV10", "starting_structure": "a measured one from the Crystallography Open Database"}, "values": {"electron_mass_mₑ": 8.3, "electron_masses_by_direction_mₑ": {"at 11° from b": 3.3, "at 9° from [1−11]": 26, "at 18° from [10−1]": 49}, "electron_density_of_states_mass_mₑ": 8.6, "effective_density_of_conduction_states_at_300_K_per_cm3": 6.3e+20, "conduction_bottom_at": "zone-boundary point k = (0.5, 0, 0)", "distance_to_the_next_conduction_band_eV": 0.45, "hole_mass_mₑ": 20, "hole_masses_by_direction_mₑ": {"at 2° from [11−1]": 8.8, "at 6° from [1−1−1]": 28, "at 16° from [1−11]": "over 50"}, "hole_density_of_states_mass_mₑ": 11, "effective_density_of_valence_states_at_300_K_per_cm3": 9.3e+20, "valence_top_at": "zone-boundary point k = (0.5, 0, 0.5)", "distance_to_the_next_valence_band_eV": 0.0}, "ground_state": {"method": "r²SCAN+rVV10", "program": "dft", "energy_above_hull_meV_per_atom": 178, "magnetic_order": "none"}, "notes_on_the_results": {"notes": ["Holes, whose edge lies at the zone-boundary point k = (0.5, 0, 0.5): 8.81 mₑ at 2° from [11−1], 28.3 at 6° from [1−1−1] and 260 at 16° from [1−11], with a harmonic mean of 19.6. Their density-of-states mass, with all bands and valleys, is 11.1 mₑ. At the edge's own wavevector, the next band lies 0.11 eV lower. Among the states within 0.1 eV of the edge, that vertical distance falls to zero.", "The remaining notes are on the crystal's structure and ground state.", "Its volume ends 8% smaller than in the measured structure from which it began. The calculation leaves out thermal and zero-point expansion."], "on_the_method": {"known_error": "We have no test on crystals of molecules or on bands as narrow as its electrons' and holes', whose masses depend strongly on the functional, and whose real carriers often hop as small polarons."}}, "run_times": {"this_property": ["r²SCAN+rVV10 single point with band energies, 5 runs (71 atoms, 18 k-points): from 11 s (bands at 14 k-points) to 95 s (bands at 320 k-points) on 16 vCPUs, summing to 4.6 min.", "BoltzTraP2, band interpolation and Boltzmann transport (71 atoms, 3 bands, 302 irreducible k-points): 3 s on 4 vCPUs (AMD EPYC).", "Together these used 74 vCPU-minutes."]}}